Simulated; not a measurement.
{"formula": "La3CuGeSe7", "space_group": "P6_3", "property": "point defect", "of": {"defect": "Sb on Ge's site"}, "method": {"name": "HSE06 supercell at one k-point, with the atoms held where r²SCAN+rVV10 left them after a search in PBEsol, and corrected for its size", "program": "VASP 6.6.1, with our DFT code for the band gap and the permittivities, and pydefect 0.10.1 for the correction"}, "notes": ["Charges from +1 to −1 were calculated, in a supercell of 48 atoms whose images lie 10.7 Å apart. There, at one mean-value k-point, away from Γ, VASP relaxed eleven defect structures with PBEsol, and then, with r²SCAN+rVV10, the best at each charge that the defect held. A relaxation stops, often at its first step in the second functional, once it is predicted to gain under 4 meV more in the first or 8 meV in the second, and that gain is counted. One that runs out of steps may have up to 50 meV left. The size correction (after Kumagai and Oba) uses a static permittivity of 15.0 to 16.9 by axis.", "Only the nearest neighbours are listed, so longer bonds may be left out.", "The remaining notes are on the crystal's structure and ground state.", "r²SCAN+rVV10 puts Cu's and Ag's filled d levels too high, so such a compound's gap is typically 0.6 to 1.1 eV too narrow, and can close."], "caution": "Some of these results are doubtful; see the notes after them.", "structure": {"cell": {"a": 10.718, "c": 6.154}, "sites": [["La", "6c", 0.1306, 0.3562, 0], ["Cu", "2a", 0, 0, 0.0274], ["Ge", "2b", "1/3", "2/3", 0.4147], ["Se", "2b", "1/3", "2/3", 0.7924], ["Se", "6c", 0.0926, 0.2524, 0.5165], ["Se", "6c", 0.1006, 0.5797, 0.2644]], "relaxed_in": "r²SCAN+rVV10", "starting_structure": "a measured one from the Crystallography Open Database"}, "values": {"host_band_gap_eV": 2.15, "stable_charges": [1, 0, -1], "transition_levels": [{"charges": "+1/0", "above_valence_band_eV": 1.29, "below_conduction_band_eV": 0.86}, {"charges": "0/-1", "above_valence_band_eV": 1.48, "below_conduction_band_eV": 0.66}]}, "ground_state": {"method": "r²SCAN+rVV10", "program": "our DFT code", "energy_above_hull_meV_per_atom": 0, "magnetic_order": "none"}, "notes_on_the_results": {"notes": ["VASP then ran HSE06 on three of the defect's structures and on the perfect cell, with the atoms held. Those are the states that were stable in r²SCAN or might become so, and the hybrid hasn't tested any other charge. The valence-band top is the perfect cell's highest level, moved by r²SCAN's step from its k-point to the true top, and the gap of 2.1 eV is HSE06's by our DFT code.", "As the Fermi level rises through the gap, the defect's charge goes from +1 to 0, then −1. (+1/0) lies 1.29 eV above the valence-band top and 0.86 eV below the conduction-band bottom. (0/−1) lies 1.48 eV above the valence-band top and 0.66 eV below the conduction-band bottom.", "Counting from the valence-band top, the study from r²SCAN+rVV10's energies, in the same gap, has (+1/0) at 1.11 eV; (0/−1) at 1.36 eV.", "At a charge of +1, it has 4 Se at 2.47 to 2.53 Å, where Ge had 4 Se at 2.32 to 2.37 Å. At a charge of 0, with one unpaired electron and 81% of the atoms' spin on four Se and one Sb, it has 4 Se at 2.55 to 2.61 Å, where Ge had 4 Se at 2.32 to 2.37 Å. At a charge of −1, it has 4 Se at 2.66 to 2.72 Å, where Ge had 4 Se at 2.32 to 2.37 Å.", "Much of the conduction-band bottom lies on La, whose 4f levels r²SCAN+rVV10 misplaces, so the defect's levels are less sure than usual.", "The charge 0 is stable by only 0.09 eV, which is within this method's error, so it may not be stable at all."], "on_the_method": {"known_error": "Twenty donors' levels were 0.13 eV from measured ones on average, but the eight deeper than 0.1 eV were 0.3 off and the worst 1.2."}}, "run_times": {"this_property": ["Our DFT code, r²SCAN single point (24 atoms, 36 k-points): 44 s on 4 vCPUs (AMD EPYC).", "Our DFT code, r²SCAN single point (24 atoms, 96 k-points): 24 s on 16 vCPUs (AMD EPYC).", "Our DFT code, r²SCAN single point with band energies, 2 runs (24 atoms, 36 k-points): 26 s (bands at 18 k-points) and 40 s (bands at 38 k-points) on 16 vCPUs (AMD EPYC).", "Our DFT code, HSE06 single point with band energies (24 atoms, 36 k-points, bands at 4 k-points): 9.7 min on 32 vCPUs (AMD EPYC).", "Our DFT code, r²SCAN single point with band energies (24 atoms, 45 k-points, bands at 4 k-points): 46 s on 4 vCPUs (AMD EPYC).", "Our DFT code, r²SCAN DFPT Γ-point phonons, permittivity and Born charges with their ground state (24 atoms, 45 k-points, further k-points of its own for the field's response): 3.2 min on 16 vCPUs (AMD EPYC).", "pydefect, finite-size charge corrections, 12 runs: 2 to 3 s each on 4 vCPUs, summing to 25 s.", "Its runs, timed or not, include those on the perfect crystal, and the semilocal search for the defect's structures."]}}